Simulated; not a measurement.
{"formula": "Ca3Pd4Ge4", "space_group": "Immm", "property": "phonon spectrum", "method": {"name": "harmonic phonons by finite displacements in r²SCAN", "program": "The DFT code for the forces and phonopy 4.13 for the interpolation, with our own scripts for the force constants and sums", "known_error": "In our tests on crystals that r²SCAN makes metals without moments, the entropy at 298 K was typically 2% from the measured one and at worst 13% too low (13 crystals), the highest optical frequency at Γ, without any longitudinal shift, typically 4% and at worst 14% (14), and the zone's boundary wasn't tested."}, "notes": ["The force constants are from frozen waves at 5 distinct wavevectors, on a superlattice that is at least 8 Å across. The softest waves were calculated again with more k-points.", "The electrons are smeared by 0.15 eV, which weakens any anomaly that comes from the Fermi surface.", "On a superlattice under 10 Å across the displacements may be off by 5% or more, since it has few of the long waves on which they rest.", "The sums over the modes are given whether or not the crystal survives to each temperature, and leave out anharmonicity, thermal expansion and the electrons' part.", "The k-points can move a metal's low modes far: in our tests a denser mesh raised one by half in one metal, and made a large imaginary one real in another.", "An instability that the Fermi surface causes between the calculated wavevectors could be missed, as could a weak one to a uniform strain.", "The Debye temperature is that of a Debye spectrum with the same mean frequency, and can lie far from the usual one, which rests on the sound waves.", "The dispersion's lines are in the reciprocal axes of the conventional cell, and run from Γ up to the wave that doubles the primitive cell. A point with * is interpolated, which is least sure for the lowest branches, and can make a real mode imaginary. On a superlattice under 10 Å across, a low mode with * can be off by half or more, as one was in our test of HfVGe.", "Wavevectors q are in the reciprocal axes of the conventional cell."], "structure": {"cell": {"a": 4.249, "b": 4.286, "c": 24.6}, "sites": [["Ca", "2a", 0, 0, 0], ["Ca", "4j", 0.5, 0, 0.3551], ["Pd", "4i", 0, 0, 0.249], ["Pd", "4j", 0.5, 0, 0.0978], ["Ge", "4i", 0, 0, 0.4511], ["Ge", "4j", 0.5, 0, 0.1968]], "relaxed_in": "r²SCAN", "starting_structure": "a calculated one from the Open Quantum Materials Database"}, "values": {"has_imaginary_modes": false, "highest_frequency_cm-1": 260, "optical_frequencies_at_gamma_cm-1": [48, 49, 62, 68, 84, 89, 99, 101, 110, 115, 121, 128, 130, 140, 146, 148, 148, 149, 152, 172, 177, 191, 197, 212, 215, 230, 230, 230, 235, 254], "frequencies_at_zone_boundary_cm-1": {"q = (0, 0, 1)": [27, 28, 31, 31, 60, 71, 72, 78, 81, 85, 99, 102, 110, 128, 130, 133, 142, 147, 148, 148, 153, 158, 170, 172, 190, 197, 212, 216, 229, 229, 232, 236, 254], "q = (1/2, 0, 1/2)": [55, 57, 58, 61, 66, 71, 73, 74, 79, 99, 104, 107, 112, 130, 131, 134, 136, 143, 149, 151, 158, 160, 171, 174, 184, 184, 192, 192, 230, 230, 231, 232, 250], "q = (0, 1/2, 1/2)": [60, 60, 64, 66, 78, 78, 79, 83, 95, 103, 103, 122, 123, 132, 134, 135, 139, 152, 153, 154, 154, 159, 162, 176, 179, 194, 204, 204, 210, 217, 235, 236, 260], "q = (1/2, 1/2, 0)": [60, 60, 71, 73, 74, 77, 79, 82, 83, 116, 116, 131, 134, 136, 141, 142, 143, 145, 147, 148, 159, 161, 169, 178, 185, 195, 200, 200, 211, 222, 235, 238, 247]}, "dispersion_cm-1": {"(ζ, 0, 0)": {"ζ = 0": [0, 0, 0, 48, 49, 62, 68, 84, 89, 99, 101, 109, 115, 121, 128, 130, 140, 146, 148, 148, 149, 152, 172, 177, 191, 197, 212, 215, 230, 230, 230, 235, 254], "ζ = 1/2*": [55, 57, 58, 61, 66, 71, 72, 74, 79, 100, 103, 107, 111, 130, 131, 134, 136, 143, 149, 151, 158, 160, 171, 174, 184, 184, 192, 192, 230, 230, 231, 232, 250], "ζ = 1": [27, 28, 31, 31, 60, 71, 72, 78, 81, 85, 99, 102, 110, 128, 130, 133, 142, 147, 148, 148, 153, 158, 170, 172, 190, 197, 212, 216, 229, 229, 232, 236, 254]}, "(0, ζ, 0)": {"ζ = 0": [0, 0, 0, 48, 49, 62, 68, 84, 89, 99, 101, 109, 115, 121, 128, 130, 140, 146, 148, 148, 149, 152, 172, 177, 191, 197, 212, 215, 230, 230, 230, 235, 254], "ζ = 1/2*": [60, 60, 64, 67, 78, 78, 79, 83, 95, 103, 103, 121, 124, 133, 133, 135, 139, 152, 154, 154, 154, 159, 162, 176, 179, 194, 204, 204, 209, 217, 235, 236, 260], "ζ = 1": [27, 28, 31, 31, 60, 71, 72, 78, 81, 85, 99, 102, 110, 128, 130, 133, 142, 147, 148, 148, 153, 158, 170, 172, 190, 197, 212, 216, 229, 229, 232, 236, 254]}, "(0, 0, ζ)": {"ζ = 0": [0, 0, 0, 48, 49, 62, 68, 84, 89, 99, 101, 109, 115, 121, 128, 130, 140, 146, 148, 148, 149, 152, 172, 177, 191, 197, 212, 215, 230, 230, 230, 235, 254], "ζ = 1/2*": [15, 15, 33, 42, 42, 67, 73, 83, 87, 95, 99, 102, 110, 128, 130, 131, 140, 147, 148, 148, 153, 153, 172, 174, 190, 197, 212, 216, 229, 229, 231, 236, 254], "ζ = 1": [27, 28, 31, 31, 60, 71, 72, 78, 81, 85, 99, 102, 110, 128, 130, 133, 142, 147, 148, 148, 153, 158, 170, 172, 190, 197, 212, 216, 229, 229, 232, 236, 254]}}, "density_of_states": {"bin_width_cm-1": 20, "percent_of_modes": [0, 1, 5, 14, 10, 7, 12, 16, 7, 8, 5, 10, 3, 0]}, "mean_frequency_cm-1": 141, "mean_frequency_by_element_cm-1": {"Ca": 147, "Pd": 116, "Ge": 161}, "debye_temperature_of_the_mean_frequency_K": 270, "widest_gap_cm-1": 9, "branch_groups": [{"branches": 32, "range_cm-1": [0, 238], "kinetic_energy_percent": {"Pd": 37, "Ge": 35, "Ca": 28}}, {"branches": 1, "range_cm-1": [247, 260], "kinetic_energy_percent": {"Ge": 90}}], "zero_point_energy_meV_per_atom": 26.2, "vibrational_free_energy_meV_per_atom": {"50 K": 25, "100 K": 21, "200 K": -2, "298 K": -36, "600 K": -183, "1000 K": -438}, "vibrational_entropy_J_per_K_mol_atoms": {"50 K": 4.7, "100 K": 14.1, "200 K": 28.3, "298 K": 37.6, "600 K": 54.7, "1000 K": 67.3}, "isochoric_heat_capacity_J_per_K_mol_atoms": {"50 K": 9.1, "100 K": 17.7, "200 K": 22.7, "298 K": 23.9, "600 K": 24.7, "1000 K": 24.8}, "isochoric_specific_heat_at_298_K_J_per_g_K": 0.314, "mean_on_site_force_constant_N_per_m": {"Ca": 53, "Pd": 104, "Ge": 130}, "rms_displacement_along_one_axis_at_298_K_Å": {"Ca": 0.106, "Pd": 0.101, "Ge": 0.097}, "rms_displacement_along_one_axis_at_0_K_Å": {"Ca": 0.055, "Pd": 0.041, "Ge": 0.043}, "rms_displacement_by_axis_at_298_K_Å": {"Ca": {"a": 0.103, "b": 0.109, "c": 0.106}, "Pd": {"a": 0.112, "b": 0.095, "c": 0.095}, "Ge": {"a": 0.11, "b": 0.092, "c": 0.087}}}, "ground_state": {"method": "r²SCAN", "program": "dft", "energy_above_hull_meV_per_atom": 27, "magnetic_order": "none"}, "notes_on_the_results": {"notes": ["The zone's boundary is listed only where a wave doubles the cell. The softest mode there has 60% of its kinetic energy on Pd and 32% on Ge, and moves the atoms mostly along a."]}, "run_times": {"this_property": ["r²SCAN single point, 59 runs: from 18 s (11 atoms, 640 k-points) to 4.3 min (22 atoms, 320 k-points) on 16 vCPUs, summing to 1.8 h.", "phonopy, phonon spectrum and thermal properties from given force constants (11 atoms): 2 s on 4 vCPUs (Intel Xeon).", "phonopy, phonon density of states from given force constants (11 atoms): 2 s on 4 vCPUs (Intel Xeon).", "phonopy, phonon dispersion from given force constants (11 atoms): 1 s on 4 vCPUs (Intel Xeon).", "Together these used 29 vCPU-hours."]}}